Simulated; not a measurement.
{"formula": "LiBH4", "space_group": "P6_3mc", "property": "band gap", "method": {"name": "HSE06, without phonons or spin–orbit coupling, but for the values that name the coupling", "program": "dft"}, "notes": ["HSE06's band edges were sought on its k-mesh, at points where the ground state's bands lie at or near their edges, and where its own levels pointed to a narrower gap. So a place that symmetry doesn't fix is usually taken from those bands, and is only rough.", "Coordinates of k are in the reciprocal axes of the conventional cell.", "The remaining notes are on the crystal's structure and ground state.", "A real form can lie above another if it is made at high pressure or temperature. DFT can also misrank two forms, as r²SCAN puts rutile above anatase, and hcp Co above bcc."], "caution": "The crystal's structure or ground state is in some doubt; see the notes after the results.", "values": {"band_gap_eV": 8.13, "gap_type": "indirect", "valence_top_at": "near k = (0.03, 0, 0)", "conduction_bottom_at": "near k = (0.5, 0, 0.22)", "least_direct_gap_eV": 8.49, "least_direct_gap_at": "Γ", "band_gap_with_spin_orbit_eV": 8.13}, "structure": {"cell": {"a": 4.186, "c": 7.231}, "sites": [["Li", "2b", "1/3", "2/3", 0], ["B", "2b", "1/3", "2/3", 0.5719], ["H", "2b", "1/3", "2/3", 0.7395], ["H", "6c", 0.1757, 0.8243, 0.5149]], "relaxed_in": "r²SCAN", "starting_structure": "a calculated one from the Materials Project"}, "ground_state": {"method": "r²SCAN", "program": "dft", "energy_above_hull_meV_per_atom": 35, "band_gap_eV": 7.31, "magnetic_order": "none"}, "notes_on_the_results": {"notes": ["Spin–orbit coupling doesn't change the gap in r²SCAN on this structure, and so is taken not to change HSE06's.", "The remaining notes are on the crystal's structure and ground state.", "The crystal's relaxation moved far from the starting structure.", "The crystal lies 35 meV per atom above another structure of this formula, one from the Materials Project in space group Pnma."], "on_the_method": {"known_error": "In our tests on 19 crystals other than halides to which it gave over 6 eV, HSE06 missed the measured gap, mostly an edge of absorption, by 0.65 eV on average, and was usually too narrow."}}, "run_times": {"this_property": ["HSE06 single point with band energies (12 atoms, 75 k-points, bands at 8 k-points): 11 s on 16 vCPUs (AMD EPYC).", "r²SCAN+SOC single point with band energies (12 atoms, 144 k-points, with a search for the band edges over many further k-points): 6 s on 16 vCPUs (AMD EPYC).", "Together these used 4.5 vCPU-minutes.", "Of these, the runs added for a study of the band edges with spin–orbit coupling (methods run: r²SCAN+SOC) used 96 vCPU-seconds.", "A calculation may also rest on runs that weren't added for it."]}}